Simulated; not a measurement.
{"formula": "TiPt12Zn3", "space_group": "P4/mmm", "property": "Bader charges", "method": {"name": "r²SCAN, with Bader's analysis of the density", "program": "our DFT code", "known_error": "In our tests on over 100 crystals, our DFT code's and VASP's mean charges of an element differed by 0.01 e in the median, and by about 0.3 e at most, in perchlorates, where our DFT code's match a calculation with all the electrons."}, "notes": ["Sites are numbered by element in the order of the structure's list, and are given only where an element's atoms differ by 0.05 e or more.", "A Bader charge is not an oxidation state: in a salt it's usually smaller, and in an alloy it also counts how the atoms share the space.", "Our own script averages the atoms' charges, and gives any maximum of the density on a bond between two like atoms of a non-metal or metalloid to those atoms.", "Electrons between the atoms, as in an electride, count as an atom's unless the density has a maximum there.", "The values leave out spin–orbit coupling."], "values": {"mean_charges_e": {"Ti": 1.7, "Pt": -0.34, "Zn": 0.79}, "charges_of_unlike_sites_e": {"Pt1": -0.49, "Pt2": -0.26, "Pt3": -0.29, "Pt4": -0.41, "Pt5": -0.28}, "mean_basin_volumes_Å3": {"Ti": 8.6, "Pt": 16.6, "Zn": 9.8}}, "structure": {"cell": {"a": 3.903, "c": 15.575}, "sites": [["Ti", "1a", 0, 0, 0], ["Pt", "1c", 0.5, 0.5, 0], ["Pt", "1d", 0.5, 0.5, 0.5], ["Pt", "2h", 0.5, 0.5, 0.2495], ["Pt", "4i", 0, 0.5, 0.1235], ["Pt", "4i", 0, 0.5, 0.3751], ["Zn", "1b", 0, 0, 0.5], ["Zn", "2g", 0, 0, 0.2526]], "relaxed_in": "r²SCAN", "starting_structure": "a calculated one from the Alexandria database"}, "ground_state": {"method": "r²SCAN", "program": "our DFT code", "energy_above_hull_meV_per_atom": 2, "magnetic_order": "none"}, "run_times": {"this_property": ["Our DFT code, r²SCAN single point with Bader charges (16 atoms, 864 k-points): 32 s on 16 vCPUs (Intel Xeon)."]}}